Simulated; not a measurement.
{"formula": "Ba4SbAsBr2", "space_group": "P2/m", "property": "spin–orbit splittings at the band edges", "method": {"name": "r²SCAN with spin–orbit coupling", "program": "dft", "known_error": "In our tests on 11 semiconductors with no atom heavier than tellurium, r²SCAN's split-off energies were typically 5% under the measured ones (in Carrier and Wei, arXiv:cond-mat/0403409), while its gaps are usually too narrow, and its spin splittings have had only one test against measurement (Sakano et al., arXiv:1205.3005)."}, "notes": ["The bands, and so the gap, were made self-consistent with spin–orbit coupling, with no atom moved.", "The crystal has an inversion, which with time reversal keeps every level twofold, so no band's spins are split.", "The remaining notes are on the crystal's structure and ground state.", "Without spin–orbit coupling, a narrow gap in r²SCAN+rVV10 of a compound of Sb, Te, Hg or Tl can be too wide as well as too narrow."], "structure": {"cell": {"a": 8.23, "b": 4.877, "c": 8.463, "beta": 110.06}, "sites": [["Ba", "2m", 0.2254, 0, 0.7335], ["Ba", "2n", 0.2296, 0.5, 0.253], ["Sb", "1a", 0, 0, 0], ["As", "1f", 0, 0.5, 0.5], ["Br", "1e", 0.5, 0.5, 0], ["Br", "1g", 0.5, 0, 0.5]], "relaxed_in": "r²SCAN+rVV10", "starting_structure": "a calculated one from the Alexandria database"}, "values": {"r²SCAN_gap_without_the_coupling_eV": 1.12, "r²SCAN_gap_with_the_coupling_eV": 1.05, "valence_top_at": "Γ", "conduction_bottom_at": "Γ", "valence_spin_splitting_meV": 0, "valence_spin_splitting_coefficient_α_eV_Å": 0, "conduction_spin_splitting_meV": 0, "conduction_spin_splitting_coefficient_α_eV_Å": 0}, "ground_state": {"method": "r²SCAN+rVV10", "program": "dft", "energy_above_hull_meV_per_atom": 23, "magnetic_order": "none"}, "notes_on_the_results": {"notes": ["Without the coupling, neither edge is a threefold level that lies clear of the other bands, so no split-off energy is given."]}, "run_times": {"this_property": ["r²SCAN single point, 2 runs (8 atoms): 12 s (32 k-points) and 18 s (120 k-points) on 4 vCPUs (Intel Xeon).", "r²SCAN single point with band energies (8 atoms, 32 k-points, bands at 88 k-points): 11 s on 16 vCPUs (Intel Xeon).", "r²SCAN single point with band energies (8 atoms, 32 k-points, bands at 24 k-points): 11 s on 4 vCPUs (Intel Xeon).", "r²SCAN+SOC single point with band energies (8 atoms, 32 k-points, with a search for the band edges over many further k-points): 12 s on 16 vCPUs (Intel Xeon).", "Together these used 8.9 vCPU-minutes."]}}